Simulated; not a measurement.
{"formula": "MgMn2(PO4)2", "space_group": "P1", "property": "band gap", "method": {"name": "HSE06, without phonons or spin–orbit coupling", "program": "dft"}, "notes": ["Excitations within a partly filled d shell can absorb light far below this gap.", "The remaining notes are on the crystal's structure and ground state.", "r²SCAN+U can choose the wrong magnetic order, or give one to a crystal that really has none."], "caution": "The crystal's structure or ground state is in some doubt; see the notes after the results.", "values": {"band_gap_eV": 4.94, "gap_type": "direct", "valence_top_at": "Γ", "conduction_bottom_at": "Γ", "least_direct_gap_eV": 4.94, "sizes_of_the_largest_moments_within_atomic_spheres_μB": {"Mn": 4.22}}, "structure": {"cell": {"a": 5.113, "b": 4.903, "c": 7.689, "alpha": 83.9, "beta": 81.21, "gamma": 59.88}, "sites": [["Mg", "1a", 0, 0, 0], ["Mn", "1a", 0.3492, 0.3892, 0.3458], ["Mn", "1a", 0.6264, 0.6882, 0.657], ["P", "1a", 0.4183, 0.2731, 0.9305], ["P", "1a", 1.0076, 1.0091, 0.436], ["O", "1a", 0.1227, 0.8998, 0.2447], ["O", "1a", 0.1146, 0.5754, 0.9393], ["O", "1a", 0.2449, 0.7429, 0.5455], ["O", "1a", 0.3721, 0.011, 0.8695], ["O", "1a", 0.5464, 0.174, 0.1119], ["O", "1a", 0.6935, 0.032, 0.4899], ["O", "1a", 0.6863, 0.2899, 0.8147], ["O", "1a", 0.9773, 0.3335, 0.4557]], "relaxed_in": "r²SCAN+U (U = 1.7 eV on Mn)", "starting_structure": "a calculated one from the Materials Project"}, "ground_state": {"method": "r²SCAN+U", "program": "dft", "energy_above_hull_meV_per_atom": 36, "band_gap_eV": 3.87, "magnetic_order": "ferrimagnetic"}, "notes_on_the_results": {"notes": ["Both edges belong to the spin of the positive moments.", "The remaining notes are on the crystal's structure and ground state.", "The crystal's relaxation moved far from the starting structure."], "on_the_method": {"known_error": "We have no test on such salts of divalent manganese, and in our tests on ten ionic halides without moments, to which it gave 4 to 6 eV, HSE06 was 1.1 to 2.6 eV narrower than the measured band gap."}}, "run_times": {"this_property": ["HSE06 single point with band energies (13 atoms, 40 k-points, bands at 5 k-points, spin-polarised): 39 s on 16 vCPUs (AMD EPYC)."]}}